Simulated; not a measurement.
{"formula": "BaIn2P2", "space_group": "P6_3/mmc", "property": "surface energy and band edges", "of": {"face": "(0 0 0 1)", "termination": "In, with P at 1.09 Å beneath it as cut"}, "method": {"name": "r²SCAN+rVV10 on a slab, with HSE06 for the band edges that are marked so", "program": "dft", "known_error": "In our tests on ten faces, ionisation energies were on average 0.4 eV off in HSE06 and 0.8 in r²SCAN, and up to 1.1 and 1.7 too low (MgO), and seven faces' affinities 0.3 and 0.4 eV off on average, and up to 0.9 and 1.2; the surface energy is untested."}, "notes": ["The band edges are the crystal's own, and leave out the face's states in the gap.", "The cut breaks 6.6 In–In (2.78 Å) bonds per nm², for the two new faces together.", "The slab is bare and stoichiometric. A learned potential (PET-OMat) chose its cut and starting positions, from which r²SCAN+rVV10 relaxed it, with its middle held. A reconstruction may have been missed."], "caution": "The crystal's structure or ground state is in some doubt; see the notes after the results.", "structure": {"cell": {"a": 4.177, "c": 18.349}, "sites": [["Ba", "2a", 0, 0, 0], ["In", "4f", "1/3", "2/3", 0.1743], ["P", "4f", "1/3", "2/3", 0.6148]], "relaxed_in": "r²SCAN+rVV10", "starting_structure": "a guess, made by putting other elements into another crystal's structure, and relaxing or resizing it with learned potentials", "slab": {"atoms": 40, "thickness_A": 36.7, "surface_cell": {"a": 4.18, "b": 7.23, "gamma": 90.0}}}, "values": {"surface_energy_J_per_m2": 1.09, "ionisation_energy_eV": 4.46, "electron_affinity_eV": 3.9, "ionisation_energy_hse06_eV": 4.5, "electron_affinity_hse06_eV": 3.71, "gap_at_face_eV": 0.1, "empty_surface_states_below_conduction_bottom_eV": 0.47, "tensile_surface_stress_averaged_over_directions_N_per_m": -0.7, "outer_atoms_move_out_from_slab_middle_A": {"In": {"least": -0.45, "greatest": 0.58}}}, "ground_state": {"method": "r²SCAN+rVV10", "program": "dft", "energy_above_hull_meV_per_atom": 6, "magnetic_order": "none"}, "notes_on_the_results": {"notes": ["Relaxing doubles the face's cell.", "Another cut of this face gives 1.07 J/m².", "The remaining notes are on the crystal's structure and ground state.", "The crystal lies 6 meV per atom above another structure of this formula, a measured one (COD 2017325) in space group P2_1/m.", "At its size, the gap in r²SCAN+rVV10 is typically 20 to 40% too narrow, by our tests, and can be under half the real one."]}, "run_times": {"this_property": ["The learned potential PET-OMat, first guess at the structure, which DFT may not use (10 atoms): 9 s on 4 vCPUs (AMD EPYC).", "The learned potential PET-OMat, screening and relaxations of candidate slabs, 3 runs (at most 128 atoms): from 43 s (1 face) to 8.7 min (14 faces) on 16 vCPUs (AMD EPYC), summing to 12 min.", "r²SCAN+rVV10 relaxation in a fixed cell, 10 runs (cell with vacuum): from 22 s (20 atoms, 24 k-points, 6 steps) to 2.1 min (100 atoms, 10 k-points, 6 steps) on 16 vCPUs, summing to 10 min.", "r²SCAN+rVV10 single point, 16 runs: from 9 s (20 atoms, 56 k-points) to 9.8 min (100 atoms, 21 k-points, cell with vacuum) on 16 vCPUs, summing to 21 min.", "r²SCAN+rVV10 single point, 3 runs: from 10 s to 14 s (both of those: 20 atoms, 12 k-points, cell with vacuum) on 4 vCPUs (AMD EPYC), summing to 37 s.", "HSE06 single point with band energies (10 atoms, 98 k-points, bands at 2 k-points): 32 s on 16 vCPUs (Intel Xeon).", "r²SCAN+rVV10 single point with band energies (10 atoms, 98 k-points, bands at 1 k-point): 6 s on 4 vCPUs (AMD EPYC).", "r²SCAN+rVV10 single point with band energies, 2 runs (40 atoms, 28 k-points, bands at 26 k-points, cell with vacuum): 36 s to 1.8 min each on 16 vCPUs.", "HSE06 single point, 4 runs (cell with vacuum): from 32 s (20 atoms, 12 k-points) to 5.6 min (60 atoms, 6 k-points) on 16 vCPUs (AMD EPYC), summing to 8.0 min.", "Together these used 14 vCPU-hours.", "These runs were for 5 cuts of its faces together."]}}